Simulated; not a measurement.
{"material": "amorphous SiO₂/largely crystalline HfO₂ with an oxide layer of 75% Ag and 25% C", "family": "dipole layers between amorphous silica and largely crystalline hafnia", "design": {"dopant": "C", "codopant": "Ag", "share": 75}, "added_cations_1e14_per_cm2": {"Ag": 5.44, "C": 1.81}, "method": "Learned potentials made this structure. NEP89 quenched the two films, and PET-MAD relaxed them, and then, with every mass set to 25 u, melted the middle of the stack at 5000 K, held it at 3200 K for 4.5 ps, cooled it to 1400 K in 9 ps and then to 100 K, and relaxed it. r²SCAN at 500 eV (PAW, Γ point, dipole correction) then relaxed it for up to 12 steps, towards 0.12 eV/Å. Atoms tagged 0 stayed where the potentials put them, and those tagged 2 moved as one body. The undoped stacks' and crystalline oxides' values were calculated beforehand in the DFT code, with the same PAW files. A threshold shift is the vacuum step of a blank, which is the same stack with a layer of HfO₂, less this stack's. In trials with C alone, no chain of bonds joined the silica to the hafnia in 12 of 16 cells. The shift of such a cell is that of two separate faces with the oxide between them, and not of a bonded gate stack. About half of the carbon was free CO₂.", "check_against_measurements": "This method missed its check: for six elements, differences between mean shifts were 0.32 V off, where 0.25 was allowed and predicting no change gives 0.44. That supports a large change's direction, and not its size. The other quantities are unchecked. No measured shift was compared for Ag. No measured shift was compared for C.", "limits": "There is no silicon channel, gate metal or fixed charge, and the layer was put at the interface by hand. The potentials have no explicit long-range electrostatics. PET-MAD's energies favour large dipoles more than r²SCAN's do, so it probably exaggerates differences between layers. The slab's free faces can set its gap. The melt's height is fixed by an assumed volume for each oxide, which the added thickness mostly repeats.", "note": "This is one small glass. Its step scatters from glass to glass by 0.6 to 1.2 V, depending on the layer, so only the mean of many is a prediction. A state's shares are as the DFT code divides it among the atoms, and another division would give other shares.", "zero_of_the_shifts": "The blank only adds HfO₂ to HfO₂, which should shift nothing, yet its vacuum step lies 0.26 ± 0.05 V from that of the stack with no layer, for an unknown cause. So the zero of these shifts is unsure by about that much, and those from the blank were mostly more negative than the measured ones.", "threshold_shift_of_all_cells_V": {"mean": -0.906, "standard_error": 0.093, "cells": 125, "mean_from_the_stack_with_no_layer": -0.631}, "r2SCAN": {"vacuum_step_hafnia_less_silica_eV": -0.009, "slab_gap_eV": 2.298, "highest_filled_state_shares": {"O": 0.46, "Si": 0.0, "Hf": 0.02, "Ag": 0.51, "C": 0.0}, "lowest_empty_state_shares": {"O": 0.41, "Si": 0.03, "Hf": 0.03, "Ag": 0.52, "C": 0.01}, "threshold_shift_V": -1.609, "largest_force_left_eV_per_angstrom": 0.078, "dopants": {"Ag": {"effective_coordination_number": 2.53, "oxygen_bond_angstrom": 2.203, "share_of_its_oxygens_on_Si": 0.18, "share_of_its_oxygens_on_Hf": 0.73}, "C": {"effective_coordination_number": 2.5, "oxygen_bond_angstrom": 1.221, "share_of_its_oxygens_on_Si": 0.0, "share_of_its_oxygens_on_Hf": 0.4}}, "Si_O_Si_bridges": 47, "oxygens_on_one_Si": 2, "O_O_bonds": 0}, "structure_from_the_learned_potentials": {"cell_angstrom": [10.5, 10.5, 29.0], "elements": "O O O O Si O Si O O O O O Si O O Si Si Si O Si Si O O O Si O Si O O Si O O O Si O O O O O Si Si O O Si O O O O O Si Si O O O O O O Si Si O Si O O O Si Si O O Si O O Si O O Hf Hf O O O O O O O O O Hf Hf O Hf O Hf Hf Hf Hf O O Hf O Hf O O O O O O O O Hf Hf O Hf Hf Hf O O O Hf O O O O O O Hf O Hf O O O O O O Hf Hf O O O Hf O O O O Hf Hf Ag O O O Ag Ag Ag Ag Ag O C O C O O", "tags": "101100001101111010111001000011101101111100010001011101000000111001010010112112121122211212111222212212111212222211222221211211111212212111122212111111111111111", "positions_angstrom": [[3.554, 8.01, 10.253], [8.443, 6.073, 7.808], [6.384, 5.259, 12.464], [5.066, 9.702, 11.792], [9.724, 2.888, 8.29], [2.887, 0.908, 7.994], [4.263, 3.494, 6.962], [10.034, 6.24, 5.799], [0.773, 9.058, 10.184], [10.432, 9.416, 12.742], [4.219, 4.968, 6.295], [10.047, 6.448, 10.178], [3.414, 1.896, 9.305], [5.023, 5.898, 10.331], [0.942, 4.521, 11.78], [7.697, 0.242, 5.82], [9.627, 0.179, 13.432], [8.454, 5.959, 6.175], [7.0, 1.152, 11.193], [2.408, 4.207, 11.113], [4.914, 5.644, 11.919], [3.634, 6.554, 8.157], [2.22, 6.694, 5.993], [9.547, 1.214, 12.114], [1.938, 1.7, 6.908], [7.77, 4.581, 5.585], [6.352, 8.117, 6.079], [4.83, 7.526, 5.935], [7.761, 5.286, 10.181], [5.793, 0.204, 10.704], [8.088, 3.312, 11.813], [3.028, 2.708, 6.206], [8.907, 8.849, 9.018], [9.036, 5.602, 9.223], [8.655, 2.882, 7.102], [9.089, 2.044, 9.598], [4.422, 7.155, 12.548], [3.704, 4.54, 12.148], [2.501, 2.683, 10.487], [8.475, 1.892, 11.128], [7.491, 9.409, 8.463], [9.236, 10.458, 5.376], [0.541, 7.594, 7.893], [0.994, 8.73, 11.788], [6.641, 9.567, 5.347], [3.904, 3.24, 8.554], [10.012, 4.357, 8.924], [6.486, 9.722, 9.659], [6.643, 8.289, 7.662], [3.651, 6.493, 9.697], [7.827, 4.882, 11.759], [2.516, 9.132, 12.283], [7.672, 0.173, 7.454], [0.93, 7.133, 12.167], [0.144, 10.117, 7.661], [0.609, 8.67, 5.492], [5.844, 3.1, 6.791], [0.024, 8.908, 8.741], [0.727, 7.261, 6.293], [7.322, 1.73, 5.267], [0.033, 5.899, 11.649], [0.068, 0.705, 14.668], [2.477, 5.453, 10.07], [1.306, 0.767, 5.736], [0.179, 10.134, 6.03], [3.922, 8.563, 11.729], [0.671, 2.4, 7.709], [9.118, 5.626, 12.436], [3.73, 6.478, 6.559], [7.495, 7.1, 5.533], [4.575, 1.073, 10.056], [7.357, 3.101, 6.174], [0.681, 6.468, 15.316], [5.162, 3.94, 17.959], [7.455, 7.144, 23.305], [1.0, 3.47, 19.577], [10.36, 7.226, 18.068], [8.603, 1.894, 23.732], [7.559, 8.962, 19.944], [8.929, 3.645, 21.919], [7.967, 0.078, 18.031], [10.332, 8.877, 20.071], [3.352, 5.39, 23.73], [0.955, 3.641, 21.727], [0.916, 8.893, 23.685], [1.271, 0.149, 19.566], [9.264, 1.727, 18.143], [8.604, 8.892, 23.733], [6.207, 3.625, 19.628], [6.204, 3.646, 21.72], [3.812, 8.918, 18.497], [1.317, 0.709, 16.252], [1.215, 7.154, 19.571], [7.455, 3.644, 23.306], [3.358, 8.898, 23.729], [6.162, 8.895, 23.674], [4.794, 8.896, 22.199], [10.212, 1.66, 20.017], [10.046, 8.894, 22.21], [3.358, 1.894, 23.728], [7.85, 7.292, 18.065], [3.674, 3.644, 21.912], [2.623, 7.281, 18.07], [8.537, 2.635, 16.416], [2.36, 8.939, 19.957], [3.679, 7.145, 21.919], [5.119, 7.258, 18.058], [4.794, 1.896, 22.199], [7.458, 0.143, 23.306], [0.914, 1.896, 23.687], [10.046, 1.895, 22.211], [2.208, 3.643, 23.309], [6.462, 0.255, 19.504], [7.492, 5.295, 19.584], [8.927, 7.147, 21.914], [6.158, 5.395, 23.677], [2.208, 7.144, 23.31], [6.205, 7.143, 21.718], [0.957, 7.147, 21.726], [4.966, 5.495, 20.055], [3.678, 0.147, 21.912], [2.215, 5.04, 19.176], [10.429, 10.39, 17.896], [2.213, 0.144, 23.311], [2.493, 10.336, 17.792], [6.442, 7.197, 19.596], [2.946, 1.3, 15.323], [2.24, 1.912, 19.787], [5.167, 1.871, 20.109], [0.91, 5.398, 23.678], [9.754, 3.724, 18.536], [8.6, 5.397, 23.729], [4.792, 5.394, 22.201], [3.902, 5.598, 18.176], [6.162, 1.897, 23.673], [5.058, 8.888, 20.097], [10.346, 5.563, 20.093], [9.081, 5.608, 18.389], [7.532, 2.168, 19.238], [8.931, 0.144, 21.92], [0.956, 0.143, 21.73], [6.206, 0.143, 21.72], [9.006, 8.9, 18.529], [10.042, 5.397, 22.205], [4.987, 0.816, 15.997], [7.399, 3.752, 14.91], [1.185, 8.699, 15.67], [0.829, 2.207, 17.425], [7.28, 1.594, 14.39], [3.732, 2.118, 18.125], [5.556, 4.646, 15.492], [3.75, 6.57, 14.524], [3.1, 3.326, 15.644], [3.57, 5.322, 16.163], [8.155, 3.767, 15.964], [8.448, 4.887, 16.501], [0.916, 7.579, 15.511], [5.249, 10.345, 17.976], [8.156, 10.276, 13.893]]}, "structure_after_r2SCAN": {"cell_angstrom": [10.5, 10.5, 29.0], "elements": "O O O O Si O Si O O O O O Si O O Si Si Si O Si Si O O O Si O Si O O Si O O O Si O O O O O Si Si O O Si O O O O O Si Si O O O O O O Si Si O Si O O O Si Si O O Si O O Si O O Hf Hf O O O O O O O O O Hf Hf O Hf O Hf Hf Hf Hf O O Hf O Hf O O O O O O O O Hf Hf O Hf Hf Hf O O O Hf O O O O O O Hf O Hf O O O O O O Hf Hf O O O Hf O O O O Hf Hf Ag O O O Ag Ag Ag Ag Ag O C O C O O", "tags": "101100001101111010111001000011101101111100010001011101000000111001010010112112121122211212111222212212111212222211222221211211111212212111122212111111111111111", "positions_angstrom": [[3.523, 8.008, 10.249], [8.443, 6.073, 7.808], [6.385, 5.261, 12.441], [5.03, 9.701, 11.774], [9.724, 2.888, 8.29], [2.887, 0.908, 7.994], [4.263, 3.494, 6.962], [10.034, 6.24, 5.799], [0.79, 9.048, 10.163], [10.306, 9.283, 12.648], [4.219, 4.968, 6.295], [10.045, 6.444, 10.175], [3.397, 1.895, 9.3], [5.013, 5.909, 10.333], [0.934, 4.498, 11.765], [7.697, 0.242, 5.82], [9.332, -0.017, 13.235], [8.454, 5.959, 6.175], [6.881, 1.272, 11.107], [2.403, 4.198, 11.104], [4.91, 5.653, 11.923], [3.634, 6.554, 8.157], [2.22, 6.694, 5.993], [9.417, 1.065, 11.973], [1.938, 1.7, 6.908], [7.77, 4.581, 5.585], [6.352, 8.117, 6.079], [4.83, 7.526, 5.935], [7.757, 5.274, 10.17], [5.756, 0.201, 10.69], [8.14, 3.318, 11.804], [3.028, 2.708, 6.206], [8.906, 8.841, 9.003], [9.034, 5.599, 9.226], [8.655, 2.882, 7.102], [9.05, 2.051, 9.556], [4.384, 7.152, 12.538], [3.704, 4.531, 12.123], [2.488, 2.676, 10.472], [8.402, 1.9, 11.069], [7.491, 9.409, 8.463], [9.236, 10.458, 5.376], [0.541, 7.594, 7.893], [0.972, 8.691, 11.766], [6.641, 9.567, 5.347], [3.904, 3.24, 8.554], [10.012, 4.357, 8.924], [6.511, 9.725, 9.677], [6.643, 8.289, 7.662], [3.64, 6.491, 9.698], [7.828, 4.88, 11.754], [2.478, 9.129, 12.284], [7.672, 0.173, 7.454], [0.981, 7.087, 12.137], [0.144, 10.117, 7.661], [0.609, 8.67, 5.492], [5.844, 3.1, 6.791], [0.024, 8.908, 8.741], [0.727, 7.261, 6.293], [7.322, 1.73, 5.267], [0.032, 5.878, 11.643], [-0.426, 0.536, 14.561], [2.473, 5.433, 10.05], [1.306, 0.767, 5.736], [0.179, 10.134, 6.03], [3.889, 8.56, 11.729], [0.671, 2.4, 7.709], [9.115, 5.631, 12.427], [3.73, 6.478, 6.559], [7.495, 7.1, 5.533], [4.524, 1.024, 10.023], [7.357, 3.101, 6.174], [0.038, 6.494, 15.022], [4.699, 3.885, 17.626], [6.995, 7.065, 22.99], [0.544, 3.39, 19.267], [9.89, 7.127, 17.744], [8.143, 1.815, 23.418], [7.104, 8.878, 19.617], [8.469, 3.566, 21.605], [7.531, 0.005, 17.726], [9.867, 8.794, 19.754], [2.893, 5.312, 23.416], [0.495, 3.562, 21.412], [0.456, 8.814, 23.371], [0.826, 0.073, 19.298], [8.831, 1.646, 17.836], [8.144, 8.813, 23.418], [5.746, 3.554, 19.312], [5.744, 3.567, 21.406], [3.356, 8.819, 18.213], [0.925, 0.626, 16.028], [0.728, 7.067, 19.264], [6.995, 3.565, 22.992], [2.899, 8.819, 23.415], [5.703, 8.816, 23.36], [4.335, 8.817, 21.885], [9.752, 1.598, 19.707], [9.587, 8.816, 21.896], [2.898, 1.816, 23.414], [7.379, 7.204, 17.751], [3.214, 3.565, 21.597], [2.147, 7.204, 17.78], [8.204, 2.478, 16.042], [1.902, 8.857, 19.657], [3.219, 7.066, 21.605], [4.645, 7.156, 17.742], [4.334, 1.817, 21.885], [6.998, 0.064, 22.992], [0.454, 1.817, 23.373], [9.586, 1.816, 21.897], [1.748, 3.564, 22.995], [6.017, 0.179, 19.18], [7.034, 5.209, 19.27], [8.467, 7.068, 21.6], [5.698, 5.316, 23.362], [1.748, 7.065, 22.996], [5.745, 7.064, 21.404], [0.497, 7.068, 21.411], [4.505, 5.407, 19.737], [3.218, 0.068, 21.598], [1.743, 4.989, 18.938], [10.008, 10.306, 17.605], [1.753, 0.065, 22.997], [2.1, 10.296, 17.525], [5.981, 7.111, 19.277], [2.471, 1.166, 14.914], [1.786, 1.838, 19.523], [4.727, 1.786, 19.781], [0.45, 5.32, 23.364], [9.319, 3.65, 18.182], [8.141, 5.318, 23.415], [4.332, 5.315, 21.887], [3.405, 5.514, 17.893], [5.702, 1.818, 23.359], [4.608, 8.801, 19.785], [9.845, 5.49, 19.767], [8.595, 5.504, 18.054], [7.075, 2.122, 18.863], [8.471, 0.065, 21.606], [0.497, 0.064, 21.416], [5.746, 0.064, 21.405], [8.547, 8.812, 18.21], [9.582, 5.318, 21.891], [4.408, 0.66, 15.744], [6.704, 3.374, 14.743], [0.965, 8.585, 15.418], [0.44, 2.136, 17.174], [6.867, 1.21, 14.223], [3.274, 2.094, 17.846], [4.998, 4.562, 15.258], [3.277, 6.532, 14.361], [2.581, 3.198, 15.309], [2.933, 5.193, 15.911], [7.558, 3.525, 15.702], [7.702, 4.668, 16.256], [0.483, 7.533, 15.252], [4.827, 10.216, 17.654], [7.833, 10.007, 13.463]]}, "run_times": ["melt and quench of 2 cells with the learned potential PET-MAD, 64 runs (159 atoms): 2,135 to 7,452 s each on 4 vCPUs (AMD EPYC, Intel Xeon).", "r²SCAN relaxation, 126 runs (159 atoms): 114 to 886 s each on 16 vCPUs (AMD EPYC, Intel Xeon).", "HSE06 single point, 4 runs (159 atoms): 567 to 666 s each on 16 vCPUs (AMD EPYC, Intel Xeon)."]}